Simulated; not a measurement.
{"formula": "Cu4SnP10", "space_group": "R3m", "property": "point defect", "of": {"defect": "C on P's site", "site": ["P", "3a", 0, 0, 0.873]}, "method": {"name": "HSE06 supercell at one k-point, with the atoms held where r²SCAN left them after a search in PBEsol, and corrected for its size", "program": "VASP 6.6.1, with our DFT code for the band gap and the permittivities, our DFT code for the step to the valence-band top, and pydefect 0.10.1 for the correction", "known_error": "Only two deep acceptors' levels were checked, which were 0.06 and 0.13 eV deeper than measured. Any check of this hybrid's levels against measurement, here or in the notes, used r²SCAN's step from the supercell's highest filled level to the valence-band top. None was repeated with the hybrid's own step, which is used here. That step is calculated in our DFT code, and is taken to be the same in VASP."}, "notes": ["Only the nearest neighbours are listed, so longer bonds may be left out."], "caution": "Some of these results are doubtful; see the notes after them.", "structure": {"cell": {"a": 7.276, "c": 17.762}, "sites": [["Cu", "3a", 0, 0, 0], ["Cu", "9b", 0.1632, 0.8368, 0.2067], ["Sn", "3a", 0, 0, 0.4279], ["P", "3a", 0, 0, 0.873], ["P", "9b", 0.1631, 0.8369, 0.832], ["P", "9b", 0.1647, 0.8353, 0.7092], ["P", "9b", 0.1713, 0.8287, 0.3326]], "relaxed_in": "r²SCAN", "starting_structure": "a calculated one from the Materials Project"}, "values": {"host_band_gap_eV": 1.04, "stable_charges": [0, -1], "transition_levels": [{"charges": "0/-1", "above_valence_band_eV": null, "below_conduction_band_eV": null}]}, "ground_state": {"method": "r²SCAN", "program": "our DFT code", "energy_above_hull_meV_per_atom": 0, "magnetic_order": "none"}, "notes_on_the_results": {"notes": ["Charges from +1 to −1 were calculated, in a supercell of 60 atoms whose images lie 10.3 Å apart. There, at one mean-value k-point, away from Γ, VASP relaxed twelve defect structures with PBEsol, and then, with r²SCAN, the best at each charge that the defect held. A relaxation stops, often at its first step in the second functional, once it is predicted to gain under 4 meV more in the first or 8 meV in the second, and that gain is counted. One that runs out of steps may have up to 50 meV left. The size correction (after Kumagai and Oba) uses a static permittivity of 15.1 to 16.4 by axis. Of three sites it is on the one that is lowest at a charge of −1, by 0.20 and 0.33 eV in PBEsol. Its other charges were started only there, and on another site its levels may differ. Of the four sites that P has, only three were calculated.", "VASP then ran HSE06 on three of the defect's structures and on the perfect cell, with the atoms held. Those are the states that were stable in r²SCAN or might become so, and the hybrid hasn't tested any other charge. The valence-band top is the perfect cell's highest level, moved by HSE06's own step from its k-point to the true top, and the gap of 1.0 eV is HSE06's by our DFT code. These values leave out spin–orbit coupling, which hardly changes the ground state's gap. The step from the perfect cell's highest filled level to the valence-band top is 0.20 eV, by two HSE06 runs in our DFT code on r²SCAN's structures: the perfect supercell at its one k-point, and the crystal's own cell on a k-mesh. Having only one k-point shifts that level, usually downwards through the exact exchange, and counting the step from it cancels that error.", "A carrier is widely spread in the hybrid. In so small a cell its exchange with itself and the size correction then make its level too deep, so that isn't settled. In our tests such acceptors came out 0.15 to 0.35 eV deeper than measured.", "As the Fermi level rises through the gap, the defect's charge goes from 0 to −1. (0/−1) isn't settled, and came out 0.23 eV above the valence-band top and 0.81 eV below the conduction-band bottom. No positive state was found to be stable in the gap.", "Counting from the valence-band top, the study from r²SCAN's energies, in the same gap, has (0/−1) shallow, about 0.023 eV from the valence-band top by a hydrogen-like model.", "At a charge of −1, it has 3 P at 1.84 Å and 1 Cu at 2.15 Å, where P had 3 P at 2.18 Å and 1 Cu at 2.26 Å. At a charge of 0, with one unpaired electron, it has 3 P at 1.83 Å and 1 Cu at 2.17 Å, where P had 3 P at 2.18 Å and 1 Cu at 2.26 Å.", "At a charge of 0 a carrier has a wide orbital, which in so small a cell gains up to 0.12 eV too much by exchange with itself, so it may be bound that much less.", "The remaining notes are on the crystal's structure and ground state.", "At its size, the gap in r²SCAN is typically 20 to 40% too narrow, by our tests, and can be under half the real one."]}, "run_times": {"this_property": ["Our DFT code, r²SCAN single point (15 atoms, 50 k-points): 9 s on 4 vCPUs (Intel Xeon Platinum 8488C).", "Our DFT code, HSE06 single point with band energies (15 atoms, 4×4×4 k-mesh, bands at 2 k-points): 75 s on 16 vCPUs (AMD EPYC).", "Our DFT code, r²SCAN single point with band energies (15 atoms, 4×4×4 k-mesh, bands at 4 k-points): 8 s on 4 vCPUs (AMD EPYC).", "Our DFT code, r²SCAN DFPT Γ-point phonons, permittivity and Born charges with their ground state (15 atoms, 108 k-points, 6×6×6 k-mesh for the density and further k-points of its own for the field's response): 2.6 min on 16 vCPUs (AMD EPYC).", "pydefect, finite-size charge corrections, 13 runs: 2 to 3 s each on 4 vCPUs, summing to 35 s.", "Our DFT code, HSE06 single point of the perfect supercell for the step to the valence-band top (60 atoms, 1 k-point): 28 s on 16 vCPUs (Intel Xeon).", "Our DFT code, HSE06 single point with band edges for the step to the valence-band top (15 atoms, 125 k-points): 35 s on 16 vCPUs (Intel Xeon).", "Its runs, timed or not, include those on the perfect crystal, and the semilocal search for the defect's structures."]}}